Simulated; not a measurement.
{"subject": "Diffusion of one Al adatom on bare β-Si₃N₄(0001)", "series": ["Adatoms on bare β-Si₃N₄(0001), in which the adatom changes", "Al adatoms on bare faces of compounds and semiconductors, in which the substrate changes"], "substrate": "The cell has H₁₈N₆₀Si₄₅ and one adatom, in 13.16 × 13.16 Å at 120°, and is 22.8 Å high. The slab was cut from the bulk crystal, with five atomic planes. Its lowest layers are held at the bulk's places, and their cut bonds are capped with H. Its top was annealed with the learned potential PET-MAD-S 1.6, and r²SCAN+rVV10 then chose among several forms. Its lattice constants are r²SCAN+rVV10's. This is the cleaved face, whose threefold Si and twofold N atoms have states in the gap. The crystal's own narrow channels run straight through the slab, to its held back. So a structure in which the slab's atoms have moved far can count some of that gain as binding. The clean slab was relaxed in each semilocal method, also from one random shake, which found nothing lower by over 0.02 eV.", "method": {"r²SCAN+rVV10": "Plane-wave PAW in the DFT code, with a cutoff of 510 eV (the middle of a smooth one), 2 × 2 k-points centred on Γ, Gaussian smearing of 0.01 eV extrapolated to zero, and a dipole correction. Spin is collinear, with a free moment. Each site and saddle is converged to 0.03 eV/Å on DFT's own forces, and each saddle's DFT curvature along its path is negative or nearly zero, unless a doubt says otherwise. Forces had an SCF tolerance of 1e-6 eV an atom, which is looser than the default. Each energy had the default, and the program's search for lower electronic states.", "rev-vdW-DF2": "Converged in the same way in the same cell, with a cutoff of 510 eV. Its points began at r²SCAN+rVV10's, and it had no search of its own for other sites or paths.", "PBEsol": "Converged in the same way in the same cell, with a cutoff of 510 eV. Its points began at r²SCAN+rVV10's, and it had no search of its own for other sites or paths.", "HSE06+D3(BJ)": "Single points on r²SCAN+rVV10's structures, at 510 eV, with the search for lower electronic states. D3 has its published weights, under which its coefficients can jump along a path, so the barriers are HSE06's without it. Only each route's highest saddle was repeated.", "search": "The learned potential PET-MAD-S v1.6.0 and then PET-OMat-S v1.0.0, corrected to this case's 371 r²SCAN+rVV10 points, proposed the structures. From 17 unlike places it found 9 sites and traced 19 paths between sites. Exchange with the surface's atoms isn't covered. Every energy here is DFT's, but which sites a saddle joins, and the stability of each point in other directions, rest on that corrected potential. Further rounds let routes stop at minima beneath the surface that lie above the lowest site, but DFT converged no lower route, so the sites and routes are the earlier rounds'.", "left_out": "The energies have no zero-point or thermal part, and no spin–orbit coupling. The cell is neutral, and the surface has no defects but those named."}, "known_errors": ["Against 87 measured barriers on flat faces, mostly of metals, r²SCAN+rVV10's median error is 26% (0.08 eV), more often too high than too low, which misses our mark of 20%. Between cases that share an adatom or a substrate and differ by over 0.1 eV, it has the right order in 169 of 186 pairs, with a mean error of 47% of the mean difference. The measurements have errors too, and those of different laboratories sometimes differ severalfold. Only 9 of them aren't on metals (Ge(001), Si(001), TiO2(110), graphene), and there the median error is 31% (0.09 eV), or 26% in PBEsol.", "Against 26 measured adsorption energies of metal atoms, nearly all on metals, r²SCAN+rVV10's median error is 26% (0.53 eV; always guessing the measured median gives 15%), and it binds too strongly in 21. That misses our mark of 10%.", "A harder search from other starts, begun on another potential, was made for 19 random cases of this sort (4 slower ones, on the less symmetric faces above all, had not ended, and may do worse). It changed 1 of 18 barriers by over 0.03 eV (+0.12 eV), and 3 more had a value in only one of the searches. Rearranged structures are only met by chance, and it met one over 0.1 eV below the usual search's lowest in 4 of those cases. In one its lowest site was 0.1 eV (3%) lower.", "Thicker or wider slabs of this sort weren't tried with an adatom."], "meanings": "An adsorption energy is from the clean slab and the free atom, and is negative where the atom binds. A barrier for hopping is the highest saddle on the lowest route that was found from the adatom's lowest site to a copy of it, less that site's energy. A structure counts as rearranged, and not as a site, if an atom of the slab has left its place, or if the adatom lies over 2 Å below where it would touch the slab from above (by covalent radii).", "doubts": ["Some of these results are doubtful; see the notes after them."], "energies_eV": {"barrier for hopping, in the easiest direction": {"r²SCAN+rVV10": 1.623, "rev-vdW-DF2": 1.369, "PBEsol": 1.56, "HSE06": 1.737}, "adsorption energy": {"r²SCAN+rVV10": -5.184, "rev-vdW-DF2": -4.49, "PBEsol": -4.875, "HSE06+D3(BJ)": -5.096}}, "agreement_between_methods": ["The barrier for hopping spans 0.368 eV among these 4 methods, or 23% of their mean size.", "The adsorption energy spans 0.694 eV among these 4 methods, or 14% of their mean size.", "They agree on the sign of each energy that more than one of them gives."], "rates_per_second": {"about": "At 25, 100, 250 and 400 °C, for crossing one copy of that saddle from the site that its barrier counts from, by transition-state theory with no tunnelling or recrossing. Every method takes r²SCAN+rVV10's prefactors, which treat the adatom alone, on a held slab, as a quantum harmonic oscillator. The prefactors haven't been checked against measurements, and an error of 0.1 eV in a barrier changes a rate 49-fold at 25 °C and 5.6-fold at 400 °C.", "hopping, in the easiest direction": {"prefactor": "1.5e13, 1.4e13, 1.3e13, 1.2e13 (from vibrations of 6.1, 14.6 and 14.6 THz at the site, and 10.0 and 11.1 THz across the saddle)", "r²SCAN+rVV10": "5.5e-15, 1.7e-9, 3.0e-3, 8.7e0", "rev-vdW-DF2": "1.1e-10, 4.5e-6, 8.3e-1, 7.0e2", "PBEsol": "6.4e-14, 1.2e-8, 1.2e-2, 2.6e1", "HSE06": "6.5e-17, 4.8e-11, 2.4e-4, 1.2e0", "fastest_over_slowest": "1.7e6, 9.3e4, 3.5e3, 5.7e2"}}, "routes_in_r²SCAN+rVV10": {"barrier for hopping, in the easiest direction": "Routes of this height span the whole plane. On the corrected potential one of them has 11 moves, of 0.3, 1.9, 0.6, 1.3, 0.3, 2.0, 0.3, 1.3, 0.6, 1.9 and 0.3 Å, and advances by (6.6, -3.8) Å."}, "sites_and_saddles_in_r²SCAN+rVV10": {"lowest site": {"nearest_neighbours_A": "3 N at 1.87, 3 Si at 2.69", "height_over_the_clean_slab's_outermost_atom_A": -0.26, "most_displaced_atom_of_the_slab": "N, by 0.54 Å", "adatom's_Bader_charge_e": 2.46, "adatom's_Hirshfeld_moment_muB": 0.09, "cell's_moment_muB": 3.0, "highest_filled_and_lowest_empty_level_at_the_sampled_k_points_from_the_vacuum_eV": {"r²SCAN+rVV10": [-5.35, -3.2], "HSE06+D3(BJ)": [-5.72, -3.0]}, "atoms_around_the_adatom_A": "Al 0.00 0.00 0.00; N -1.56 -1.04 -0.09; N 1.68 -0.83 -0.09; N -0.12 1.87 -0.09; Si 1.59 2.17 0.03; Si 1.08 -2.46 0.03; Si -2.67 0.29 0.03; N 2.10 1.46 -1.50; N -2.32 1.09 -1.50; N 0.22 -2.55 -1.50; Si 2.63 -0.18 -1.41; Si -1.16 2.37 -1.41; Si -1.47 -2.18 -1.41; N 2.15 -1.00 -2.90; N -0.21 2.37 -2.90; N -1.94 -1.36 -2.90; Si 1.52 2.22 -2.92; Si 1.17 -2.43 -2.92; Si -2.69 0.21 -2.92"}, "saddle of the hop": {"energy_over_the_lowest_site_eV": 1.623, "nearest_neighbours_A": "1 N at 1.94, 1 N at 1.99, 1 N at 2.06, 1 Si at 2.47, 1 Si at 2.69", "height_over_the_clean_slab's_outermost_atom_A": 0.31, "most_displaced_atom_of_the_slab": "Si, by 0.40 Å", "adatom's_Bader_charge_e": 1.87, "adatom's_Hirshfeld_moment_muB": 0.52, "cell's_moment_muB": 3.0, "highest_filled_and_lowest_empty_level_at_the_sampled_k_points_from_the_vacuum_eV": {"r²SCAN+rVV10": [-5.42, -4.39], "HSE06+D3(BJ)": [-5.76, -4.05]}, "adatom's_rough_share_of_the_motion_along_the_path": 0.58, "atoms_around_the_adatom_A": "Al 0.00 0.00 0.00; N 1.08 -1.53 -0.53; N -0.53 1.84 -0.53; N -0.78 -0.34 -1.87; Si -0.09 1.31 -2.09; Si 0.25 -1.77 -2.00; N 1.62 1.04 -2.08; Si 2.69 1.13 -0.70; Si -2.55 -0.53 -1.95; N -2.94 -1.34 -0.52; Si 2.77 -1.95 -0.44; N 3.55 -0.32 -0.34; Si -1.10 3.48 -0.44; N -0.82 -3.14 -2.02; N -3.16 1.08 -2.04; N 1.17 -1.77 -3.47; N -0.59 2.08 -3.51"}, "other site 1": {"energy_over_the_lowest_site_eV": 1.504, "nearest_neighbours_A": "1 N at 1.91, 3 N at 2.02, 3 Si at 2.56", "height_over_the_clean_slab's_outermost_atom_A": 0.08, "most_displaced_atom_of_the_slab": "N, by 0.42 Å", "adatom's_Bader_charge_e": 2.44, "adatom's_Hirshfeld_moment_muB": 0.0, "cell's_moment_muB": 1.0, "highest_filled_and_lowest_empty_level_at_the_sampled_k_points_from_the_vacuum_eV": {"r²SCAN+rVV10": [-5.47, -3.7]}, "atoms_around_the_adatom_A": "Al 0.00 0.00 0.00; N 0.00 0.00 -1.91; N 1.66 -1.12 -0.28; N 0.14 1.99 -0.28; N -1.80 -0.88 -0.28; Si 1.03 -1.44 -1.85; Si 0.73 1.61 -1.85; Si -1.76 -0.17 -1.85; N 2.43 1.39 -1.85; N -0.01 -2.80 -1.85; N -2.42 1.41 -1.85; Si 3.38 -1.56 -0.20; Si -0.34 3.71 -0.20; Si -3.04 -2.15 -0.20; Si 3.56 1.50 -0.58; Si -0.48 -3.83 -0.58; Si -3.08 2.33 -0.58; N 1.98 -1.41 -3.27; N 0.23 2.43 -3.27; N -2.22 -1.01 -3.27"}}, "clean_surface": {"band_edges_on_a_Γ_centred_3x3_mesh_from_the_vacuum_eV": {"r²SCAN+rVV10": [-6.19, -3.34], "HSE06+D3(BJ)": [-6.75, -3.02]}, "the_same_at_the_k_points_of_the_adatom's_runs,_which_can_miss_the_edges": {"r²SCAN+rVV10": [-6.19, -3.35], "HSE06+D3(BJ)": [-6.75, -3.03]}}, "free_atom": {"moment_muB": {"r²SCAN+rVV10": 1.0, "rev-vdW-DF2": 1.0, "PBEsol": 1.0, "HSE06+D3(BJ)": 1.0}}, "notes_on_the_results": {"doubts": ["The search in r²SCAN+rVV10 ended with a site or path that DFT hadn't converged and that might change a barrier.", "At the lowest site the atom lies within the top layers, with six or more of their atoms around it, so it is no ordinary adatom.", "For the saddle of the hop, the program warned in r²SCAN+rVV10 that it couldn't confirm the electronic state as the lowest.", "For the lowest site, the program warned in PBEsol that it couldn't confirm the electronic state as the lowest."]}, "run_times": ["r²SCAN+rVV10 relaxation of a clean slab (123 atoms): 97 s on 16 vCPUs (AMD EPYC).", "search for sites and paths on the learned potential PET-MAD-S v1.6.0 (124 atoms): 2,983 s on 16 vCPUs (AMD EPYC).", "r²SCAN+rVV10 single points that steer the search in the DFT code, 23 runs (124 atoms): 67 to 265 s each on 16 vCPUs (AMD EPYC, AMD EPYC 9755, Intel Xeon, Intel Xeon 6975P-C).", "search for sites and paths on the learned potential PET-OMat-S v1.0.0, corrected to the DFT points so far, 25 runs (124 atoms): 525 to 5,309 s each on 16 vCPUs (AMD EPYC, Intel Xeon).", "r²SCAN+rVV10 points that settle a minimum, and its search for lower states, in the DFT code, 8 runs (124 atoms): 524 to 3,570 s each on 16 vCPUs (AMD EPYC, AMD EPYC 9755, Intel Xeon).", "r²SCAN+rVV10 points that settle a saddle, and its search for lower states, in the DFT code, 23 runs (124 atoms): 198 to 4,782 s each on 16 vCPUs (AMD EPYC, AMD EPYC 9755, Intel Xeon, Intel Xeon 6975P-C, Intel Xeon Platinum 8259CL).", "r²SCAN+rVV10 points that settle a saddle, and its search for lower states, in the DFT code, 8 runs (124 atoms): 54 to 246 s each on one H100.", "r²SCAN+rVV10 single points that steer the search in the DFT code (124 atoms): 14 s on one H100.", "r²SCAN+rVV10 single point of a clean slab, with the search for lower states, in the DFT code (123 atoms): 93 s on 16 vCPUs (AMD EPYC).", "r²SCAN+rVV10 states of a free atom in the DFT code (1 atoms): 249 s on 8 vCPUs (AMD EPYC).", "r²SCAN+rVV10 single point of a clean slab, for its band edges, in the DFT code (123 atoms): 9 s on one H200.", "r²SCAN+rVV10 single points for the adatom's vibrations in the DFT code, 2 runs (124 atoms): 23 to 28 s each on one H100.", "rev-vdW-DF2 relaxation of a clean slab, 2 runs (123 atoms): 43 to 146 s each on 16 vCPUs (AMD EPYC).", "rev-vdW-DF2 single point of a clean slab, with the search for lower states, in the DFT code (123 atoms): 86 s on 16 vCPUs (AMD EPYC).", "rev-vdW-DF2 states of a free atom in the DFT code (1 atoms): 164 s on 8 vCPUs (AMD EPYC).", "rev-vdW-DF2 points that settle a minimum, and its search for lower states, in the DFT code (124 atoms): 39 s on one H100.", "rev-vdW-DF2 points that settle a saddle, and its search for lower states, in the DFT code, 2 runs (124 atoms): 56 to 99 s each on one H100.", "PBEsol relaxation of a clean slab, 2 runs (123 atoms): 29 to 96 s each on 16 vCPUs (AMD EPYC).", "PBEsol single point of a clean slab, with the search for lower states, in the DFT code (123 atoms): 79 s on 16 vCPUs (AMD EPYC).", "PBEsol states of a free atom in the DFT code (1 atoms): 78 s on 8 vCPUs (AMD EPYC).", "PBEsol points that settle a minimum, and its search for lower states, in the DFT code (124 atoms): 65 s on one H100.", "PBEsol points that settle a saddle, and its search for lower states, in the DFT code, 2 runs (124 atoms): 65 to 80 s each on one H100.", "HSE06+D3(BJ) single point of a clean slab, with the search for lower states, in the DFT code (123 atoms): 34 s on one H100.", "HSE06+D3(BJ) states of a free atom in the DFT code (1 atoms): 80 s on 8 vCPUs (AMD EPYC).", "HSE06+D3(BJ) single point of a clean slab, for its band edges, in the DFT code (123 atoms): 9 s on one H100.", "HSE06+D3(BJ) single points, with the search for lower states, in the DFT code (124 atoms): 103 s on one H100."]}